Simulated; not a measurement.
{"material": "amorphous SiO₂/largely crystalline HfO₂ with an oxide layer of 50% La and 50% Lu, at 10.9×10¹⁴ cations/cm²", "family": "thinner and thicker dipole layers between amorphous silica and largely crystalline hafnia", "design": {"dopant": "La", "codopant": "Lu", "share": 50, "cations": 12}, "added_cations_1e14_per_cm2": {"La": 5.44, "Lu": 5.44}, "method": "Learned potentials made this structure. NEP89 quenched the two films, and PET-MAD relaxed them, and then, with every mass set to 25 u, melted the middle of the stack at 5000 K, held it at 3200 K for 4.5 ps, cooled it to 1400 K in 9 ps and then to 100 K, and relaxed it. r²SCAN at 500 eV (PAW, Γ point, dipole correction) then relaxed it for up to 12 steps, towards 0.12 eV/Å. Atoms tagged 0 stayed where the potentials put them, and those tagged 2 moved as one body. The undoped stacks' and crystalline oxides' values were calculated beforehand in the DFT code, with the same PAW files. A threshold shift is the vacuum step of a blank, which is the same stack with a layer of HfO₂, less this stack's. The blank's layer has as many cations as this one. What HSE06 adds to the blank is taken from a blank with eight. No cell was tested for whether bonds still join the silica to the hafnia.", "check_against_measurements": "At this dose the method failed its check. With La, Al and Y, mean shifts from the blank were 0.37 V off, where predicting no shift gives 0.29, though the three came out in the measured order. From the stack with no layer, which wasn't the check's zero, they were 0.20 V off. The measured values were interpolated or scaled from other doses, and the other elements and quantities are unchecked at this one. Measured with La alone, in other stacks: −55 mV for each 10¹⁴/cm² (Suarez-Segovia et al., IEEE Electron Device Letters), and −0.35 V from a cap of unknown dose (Sato et al., VLSI Symposium 2008). No measured shift was compared for Lu.", "limits": "There is no silicon channel, gate metal or fixed charge, and the layer was put at the interface by hand. The potentials have no explicit long-range electrostatics. PET-MAD's energies favour large dipoles more than r²SCAN's do, so it probably exaggerates differences between layers. The slab's free faces can set its gap. The melt's height is fixed by an assumed volume for each oxide, which the added thickness mostly repeats.", "note": "This is one small glass. Its step scatters from glass to glass by 0.6 to 1.2 V, depending on the layer, so only the mean of many is a prediction. A state's shares are as the DFT code divides it among the atoms, and another division would give other shares.", "zero_of_the_shifts": "The blank only adds HfO₂ to HfO₂, which should shift nothing, yet its vacuum step lies 0.41 ± 0.05 V from that of the stack with no layer, for an unknown cause. So the zero of these shifts is unsure by about that much, and those from the blank were mostly more negative than the measured ones.", "threshold_shift_of_all_cells_V": {"mean": -0.626, "standard_error": 0.07, "cells": 127, "mean_from_the_stack_with_no_layer": -0.213}, "r2SCAN": {"vacuum_step_hafnia_less_silica_eV": -0.152, "slab_gap_eV": 3.969, "highest_filled_state_shares": {"O": 0.95, "Si": 0.0, "Hf": 0.04, "Lu": 0.0, "La": 0.0}, "lowest_empty_state_shares": {"O": 0.58, "Si": 0.11, "Hf": 0.04, "Lu": 0.06, "La": 0.21}, "threshold_shift_V": -0.96, "largest_force_left_eV_per_angstrom": 0.11, "dopants": {"La": {"effective_coordination_number": 5.28, "oxygen_bond_angstrom": 2.419, "share_of_its_oxygens_on_Si": 0.35, "share_of_its_oxygens_on_Hf": 0.5}, "Lu": {"effective_coordination_number": 4.58, "oxygen_bond_angstrom": 2.146, "share_of_its_oxygens_on_Si": 0.4, "share_of_its_oxygens_on_Hf": 0.48}}, "Si_O_Si_bridges": 42, "oxygens_on_one_Si": 12, "O_O_bonds": 0}, "structure_from_the_learned_potentials": {"cell_angstrom": [10.5, 10.5, 31.0], "elements": "O O O Si O Si Si Si O O O O O O Si O Si Si O O O O O O Si O Si O O Si Si Si O Si O O O Si Si O O O O O O O O Si O O O Si O Si O O O O O O Si O Si O Si O Si O Si O Si O O O O O O O Hf O O O O O O Hf Hf Hf O Hf O Hf O O Hf O O O O O O O O O O Hf O O Hf O O O O Hf O Hf Hf O O O O Hf O Hf O O Hf O O O Hf Hf O O Hf Hf Hf Hf O Hf Hf O O Hf O O O O O O Lu O La La O Lu Lu Lu La Lu O O O La O La O O O Lu O La O O", "tags": "101000111111111001111000110001010101111100111011101011100000001001110000112112112122122211111222121211211222112211112222212112211111212222212221111111111111111111111111111111", "positions_angstrom": [[8.507, 6.953, 12.529], [4.009, 0.845, 5.883], [1.89, 2.703, 11.996], [4.506, 9.771, 5.998], [3.148, 3.468, 6.35], [2.521, 4.906, 6.946], [3.076, 5.033, 9.927], [9.52, 2.876, 9.335], [0.488, 10.408, 14.729], [10.277, 4.241, 12.415], [7.15, 2.395, 15.616], [1.013, 0.253, 11.459], [1.706, 5.118, 10.772], [7.154, 8.996, 11.656], [0.814, 0.993, 15.947], [4.399, 2.02, 8.243], [7.486, 9.611, 6.189], [4.96, 3.126, 9.326], [6.06, 6.398, 13.458], [5.754, 2.109, 10.289], [1.693, 8.436, 13.248], [7.993, 0.663, 6.048], [10.472, 0.589, 6.432], [8.596, 8.468, 5.775], [0.336, 8.929, 14.017], [6.777, 6.015, 10.883], [9.773, 7.464, 6.331], [3.448, 8.718, 5.286], [9.188, 4.302, 8.46], [4.929, 0.752, 10.638], [3.411, 1.947, 6.945], [7.222, 5.955, 12.435], [0.634, 7.739, 5.441], [1.621, 1.579, 10.854], [2.069, 1.305, 7.603], [3.24, 0.84, 10.537], [9.538, 9.223, 12.997], [8.671, 8.434, 11.844], [1.363, 4.233, 12.127], [8.674, 3.031, 10.699], [2.666, 6.396, 6.238], [0.243, 10.16, 8.828], [9.367, 8.447, 10.389], [3.634, 3.54, 10.183], [8.841, 2.183, 13.298], [9.349, 5.873, 6.258], [5.487, 9.968, 9.81], [5.818, 9.402, 12.55], [1.447, 8.093, 9.959], [8.902, 1.745, 8.326], [7.386, 9.196, 16.521], [9.834, 4.478, 6.971], [4.163, 6.071, 10.553], [8.876, 3.377, 12.271], [0.58, 2.412, 9.796], [1.863, 9.152, 7.126], [10.144, 7.732, 7.907], [6.03, 9.548, 5.416], [9.42, 3.087, 6.166], [0.948, 4.583, 7.12], [9.185, 1.55, 6.726], [3.348, 5.159, 8.304], [5.629, 6.035, 9.783], [7.209, 9.273, 7.752], [2.166, 7.961, 6.012], [5.754, 4.541, 9.033], [0.07, 8.565, 9.276], [7.756, 4.465, 12.812], [1.078, 0.036, 7.488], [4.611, 9.432, 7.595], [5.838, 8.989, 8.55], [5.655, 7.423, 8.938], [3.362, 9.638, 19.878], [6.025, 6.127, 20.161], [1.678, 4.34, 25.661], [5.068, 0.51, 18.2], [2.363, 7.526, 17.458], [4.117, 0.831, 25.711], [7.359, 9.613, 21.622], [0.574, 7.818, 22.022], [1.713, 2.593, 23.705], [5.797, 4.349, 22.035], [1.677, 0.84, 25.658], [6.93, 7.834, 25.662], [0.6, 4.355, 22.013], [5.554, 4.334, 24.188], [0.306, 4.336, 24.186], [8.223, 6.083, 25.286], [8.346, 4.123, 21.594], [7.187, 2.532, 21.678], [0.686, 6.153, 19.947], [7.303, 6.049, 21.688], [3.082, 4.412, 21.627], [4.12, 4.333, 25.712], [5.554, 0.832, 24.189], [9.367, 0.836, 25.714], [6.415, 9.448, 14.038], [1.715, 9.584, 23.704], [8.418, 7.897, 21.83], [9.37, 4.335, 25.711], [8.319, 9.263, 19.674], [5.995, 2.608, 20.054], [9.686, 2.588, 23.896], [10.039, 1.981, 15.956], [3.09, 0.833, 21.738], [8.221, 9.583, 25.287], [9.691, 9.588, 23.898], [4.438, 2.583, 23.898], [4.67, 7.826, 20.393], [8.592, 6.093, 20.161], [6.964, 6.085, 23.702], [9.689, 6.085, 23.892], [7.496, 5.938, 16.177], [6.81, 9.766, 18.3], [7.821, 0.942, 18.12], [1.88, 2.58, 21.499], [8.22, 2.585, 25.289], [4.439, 9.582, 23.896], [6.966, 9.579, 23.705], [6.929, 4.337, 25.658], [1.679, 7.834, 25.655], [4.613, 4.38, 20.284], [1.715, 6.082, 23.699], [4.569, 0.889, 20.386], [5.864, 7.81, 22.067], [4.44, 6.082, 23.895], [0.303, 0.838, 24.188], [8.316, 0.918, 21.3], [3.099, 7.835, 21.687], [5.806, 0.866, 22.077], [1.853, 9.614, 21.547], [1.935, 6.116, 21.523], [9.371, 7.833, 25.708], [0.632, 0.807, 22.012], [0.306, 7.834, 24.183], [5.558, 7.832, 24.189], [2.97, 6.082, 25.284], [2.969, 2.584, 25.287], [4.119, 7.832, 25.712], [9.798, 7.774, 20.204], [2.971, 9.581, 25.286], [6.963, 2.583, 23.706], [6.926, 0.833, 25.658], [4.044, 6.37, 17.452], [2.21, 1.785, 15.731], [0.375, 4.894, 16.213], [2.134, 4.832, 13.415], [8.317, 4.071, 18.191], [9.36, 7.309, 18.177], [4.438, 8.542, 12.315], [7.486, 6.001, 18.309], [3.515, 6.152, 19.7], [6.222, 2.646, 17.633], [8.19, 0.563, 14.869], [10.413, 7.88, 15.139], [0.39, 6.901, 16.895], [1.956, 3.876, 15.366], [9.9, 4.387, 20.125], [3.658, 6.744, 13.829], [2.422, 9.212, 11.391], [5.179, 4.76, 18.169], [0.616, 2.631, 19.921], [5.879, 9.62, 20.25], [8.752, 4.065, 15.585], [3.484, 2.6, 19.938], [9.893, 0.749, 19.287], [3.403, 5.194, 15.925], [0.631, 9.362, 19.925], [4.621, 7.513, 15.756], [6.666, 7.655, 15.28], [5.339, 0.427, 12.166], [3.073, 9.727, 17.605], [5.253, 7.928, 18.3], [0.931, 0.144, 17.34]]}, "structure_after_r2SCAN": {"cell_angstrom": [10.5, 10.5, 31.0], "elements": "O O O Si O Si Si Si O O O O O O Si O Si Si O O O O O O Si O Si O O Si Si Si O Si O O O Si Si O O O O O O O O Si O O O Si O Si O O O O O O Si O Si O Si O Si O Si O Si O O O O O O O Hf O O O O O O Hf Hf Hf O Hf O Hf O O Hf O O O O O O O O O O Hf O O Hf O O O O Hf O Hf Hf O O O O Hf O Hf O O Hf O O O Hf Hf O O Hf Hf Hf Hf O Hf Hf O O Hf O O O O O O Lu O La La O Lu Lu Lu La Lu O O O La O La O O O Lu O La O O", "tags": "101000111111111001111000110001010101111100111011101011100000001001110000112112112122122211111222121211211222112211112222212112211111212222212221111111111111111111111111111111", "positions_angstrom": [[8.526, 6.935, 12.503], [4.009, 0.845, 5.883], [1.877, 2.721, 11.973], [4.506, 9.771, 5.998], [3.148, 3.468, 6.35], [2.521, 4.906, 6.946], [3.099, 5.037, 9.926], [9.536, 2.871, 9.335], [0.512, 10.369, 14.691], [10.284, 4.298, 12.353], [7.187, 2.353, 15.555], [1.045, 0.247, 11.413], [1.711, 5.125, 10.728], [7.186, 9.0, 11.621], [0.877, 0.933, 15.918], [4.399, 2.02, 8.243], [7.486, 9.611, 6.189], [4.976, 3.13, 9.316], [6.083, 6.382, 13.388], [5.786, 2.119, 10.267], [1.732, 8.434, 13.204], [7.993, 0.663, 6.048], [10.472, 0.589, 6.432], [8.596, 8.468, 5.775], [0.369, 8.896, 13.981], [6.832, 5.986, 10.828], [9.773, 7.464, 6.331], [3.448, 8.718, 5.286], [9.188, 4.302, 8.46], [4.956, 0.769, 10.632], [3.411, 1.947, 6.945], [7.253, 5.925, 12.388], [0.634, 7.739, 5.441], [1.637, 1.59, 10.837], [2.069, 1.305, 7.603], [3.275, 0.876, 10.532], [9.571, 9.198, 12.968], [8.691, 8.418, 11.83], [1.37, 4.259, 12.096], [8.704, 2.984, 10.704], [2.666, 6.396, 6.238], [0.243, 10.16, 8.828], [9.391, 8.415, 10.376], [3.663, 3.548, 10.185], [8.959, 2.21, 13.326], [9.349, 5.873, 6.258], [5.494, 9.979, 9.794], [5.856, 9.414, 12.525], [1.481, 8.094, 9.918], [8.902, 1.745, 8.326], [7.462, 9.147, 16.456], [9.834, 4.478, 6.971], [4.195, 6.062, 10.553], [8.92, 3.374, 12.268], [0.606, 2.416, 9.752], [1.863, 9.152, 7.126], [10.144, 7.732, 7.907], [6.03, 9.548, 5.416], [9.42, 3.087, 6.166], [0.948, 4.583, 7.12], [9.185, 1.55, 6.726], [3.348, 5.159, 8.304], [5.652, 6.026, 9.768], [7.209, 9.273, 7.752], [2.166, 7.961, 6.012], [5.755, 4.544, 8.989], [0.088, 8.563, 9.274], [7.764, 4.435, 12.77], [1.078, 0.036, 7.488], [4.611, 9.432, 7.595], [5.838, 8.989, 8.55], [5.655, 7.423, 8.938], [3.418, 9.593, 19.811], [6.08, 6.096, 20.093], [1.748, 4.299, 25.587], [5.144, 0.464, 18.118], [2.433, 7.477, 17.362], [4.187, 0.79, 25.636], [7.413, 9.564, 21.555], [0.637, 7.763, 21.942], [1.783, 2.552, 23.63], [5.859, 4.309, 21.96], [1.747, 0.799, 25.583], [7.0, 7.794, 25.587], [0.662, 4.32, 21.925], [5.625, 4.293, 24.113], [0.376, 4.296, 24.111], [8.293, 6.042, 25.211], [8.399, 4.071, 21.502], [7.246, 2.487, 21.61], [0.75, 6.114, 19.844], [7.361, 6.005, 21.616], [3.148, 4.382, 21.556], [4.19, 4.292, 25.637], [5.624, 0.791, 24.114], [9.437, 0.795, 25.639], [6.452, 9.44, 14.01], [1.785, 9.544, 23.629], [8.482, 7.858, 21.774], [9.44, 4.294, 25.637], [8.371, 9.207, 19.609], [6.034, 2.564, 19.992], [9.756, 2.547, 23.821], [10.085, 1.894, 16.004], [3.152, 0.787, 21.672], [8.291, 9.542, 25.212], [9.761, 9.547, 23.823], [4.508, 2.542, 23.824], [4.723, 7.796, 20.332], [8.652, 6.058, 20.098], [7.035, 6.045, 23.628], [9.759, 6.044, 23.818], [7.558, 5.896, 16.108], [6.886, 9.712, 18.239], [7.888, 0.881, 18.024], [1.937, 2.54, 21.419], [8.29, 2.544, 25.214], [4.509, 9.541, 23.821], [7.036, 9.538, 23.63], [6.999, 4.296, 25.584], [1.749, 7.793, 25.581], [4.67, 4.338, 20.226], [1.786, 6.041, 23.625], [4.621, 0.843, 20.327], [5.928, 7.781, 21.991], [4.51, 6.042, 23.821], [0.374, 0.798, 24.114], [8.361, 0.874, 21.215], [3.163, 7.791, 21.621], [5.862, 0.825, 22.003], [1.911, 9.573, 21.472], [1.99, 6.076, 21.44], [9.441, 7.792, 25.634], [0.694, 0.77, 21.923], [0.376, 7.793, 24.109], [5.628, 7.791, 24.114], [3.04, 6.041, 25.209], [3.039, 2.544, 25.212], [4.189, 7.791, 25.638], [9.853, 7.738, 20.148], [3.041, 9.54, 25.211], [7.033, 2.542, 23.631], [6.996, 0.793, 25.584], [4.108, 6.323, 17.401], [2.258, 1.729, 15.647], [0.463, 4.852, 16.155], [2.16, 4.85, 13.37], [8.378, 4.026, 18.118], [9.4, 7.27, 18.106], [4.482, 8.558, 12.281], [7.546, 5.957, 18.247], [3.57, 6.114, 19.621], [6.271, 2.596, 17.589], [8.251, 0.523, 14.9], [10.47, 7.818, 15.08], [0.454, 6.847, 16.856], [2.043, 3.834, 15.316], [9.966, 4.349, 20.036], [3.7, 6.728, 13.808], [2.471, 9.214, 11.367], [5.237, 4.713, 18.108], [0.68, 2.591, 19.829], [5.933, 9.582, 20.174], [8.828, 4.011, 15.576], [3.528, 2.559, 19.88], [9.953, 0.706, 19.228], [3.484, 5.167, 15.849], [0.672, 9.323, 19.867], [4.701, 7.482, 15.699], [6.746, 7.612, 15.216], [5.387, 0.445, 12.149], [3.188, 9.667, 17.511], [5.306, 7.887, 18.223], [1.04, 0.061, 17.285]]}, "run_times": ["melt and quench of 2 cells with the learned potential PET-MAD, 64 runs (174 atoms): 2,757 to 5,370 s each on 4 vCPUs (AMD EPYC, Intel Xeon).", "r²SCAN relaxation, 128 runs (174 atoms): 119 to 1,285 s each on 16 vCPUs (AMD EPYC, Intel Xeon).", "HSE06 single point, 3 runs (174 atoms): 583 to 1,109 s each on 16 vCPUs (AMD EPYC, Intel Xeon)."]}